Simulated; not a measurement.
{"film": "amorphous Ga–Zn oxide (Ga:Zn = 2:1)", "defect": "one added H", "method": "Plane-wave PAW DFT in VASP 6.6.1, with the potentials In_d, Ga_d_GW, Zn, O and H, at 450 eV, in a periodic amorphous cell of about 72 metal atoms, made self-consistent at the one k-point (¼, ¼, ¼). Each run begins with a rough one in PBEsol, which in a charged cell gives a BRMIX warning, as it starts from neutral atoms. Every run is a single point at a structure that r²SCAN relaxed in our DFT code, in a cell that a learned potential had quenched. A defect's structure is a minimum from a search about one site. It needn't be the lowest there, nor its charge the stable one. The cell has one defect for about 100 O, and a uniform background cancels any charge. Its O are matched to the perfect film's by the least movement, which also names any vacant site, and a distance from the defect is from the nearest of that site and its H. r²SCAN and LAK are meta-GGAs, and HSE06 is a screened hybrid. A shift is a core electron's binding energy, as XPS sees it, less its element's mean in the perfect cell. An initial-state shift has no hole, and is that of the depth of r²SCAN's 1s level, for the metals too. A shift with the hole comes from the cost in total energy of taking an electron from one atom's O 1s, In 3d, Ga 2p or Zn 2p shell and out of the cell, while the valence electrons relax, without spin, and the atoms and the other core electrons are held. That cost less the 1s level's depth is set against its mean over eight O, or two atoms of that metal, drawn at random from the perfect cell, and the difference is added to the initial-state shift. A defect's cell is aligned with the perfect one on the levels of the half of the atoms that lie furthest from the defect. The atoms described are any hydroxyl's O, the nearest metal to any H on metal and, where electrons are trapped, the nearby metal or pair of metals whose spheres gain most s electrons in r²SCAN. Beside an H, those must also match the metals that hold the electrons in our DFT code. If that leaves no O or no metal, the most changed one is added, which is that within 4 Å whose 1s level the defect moves most, up or down. In, Ga and Zn count as bonded to O within 2.65, 2.35 and 2.5 Å, and to H within 2.45, 2.2 and 2.25, and H to O within 1.3.", "film's_making": "The film is modelled by 8 cubic, periodic and stoichiometric cells of 168 atoms, with no surface and no hydrogen of their own. A learned potential cooled each from a melt, at 10 K/ps from 1,900 to 700 K, at no pressure. r²SCAN relaxed the cells to zero pressure, though a cube keeps a shear stress of about 1 GPa, and aged them: it put a vacancy (neutral, and +2) or a proton at each O, or a hydride beside each metal atom, relaxed, undid that and relaxed again, and kept any form that was over 0.04 eV lower with no O–O or metal–metal bond. A wider search can still find lower ones. A sputtered or ALD film isn't made so, and its structure may differ.", "known_errors": "An initial-state shift can have the wrong sign beside a defect: in our first 450 or so defects, r²SCAN's hole added 0.4 to 1.0 eV at a hydroxyl, and took 0.3 to 1.0 eV from a metal with trapped electrons, 0.2 ± 0.1 from a hydride's metal and 0.1 ± 0.2 from an O beside a vacancy. Beside a charged defect that was alone, with no free carriers, the shifts would be roughly 0.2 eV higher for each positive charge and lower for each negative one, which can be 100% of them, and that isn't added. The few drawn atoms leave the zero of the shifts with a hole unsure by about 0.04 eV, or 8% of a shift of 0.5 eV. In five defects' cells, a cutoff of 600 eV or four k-points moved r²SCAN's shifts by at most 0.01 eV, or 2% of their mean size. Between gases, such shifts were within about 5% of those of PySCF with all electrons, though each metal had only two or three gases. No larger cell was tried, and no second code has repeated a film.", "lab_check": "Against hydroxyls' measured O 1s shifts in eight crystalline hydroxides and oxyhydroxides, r²SCAN's were 14% (0.16 eV) off on average, mostly too small, which passes our bar of 25%. LAK's and HSE06's were 12% off. In amorphous InGaZnO₄, ZnGa₂O₄ and ZnAl₂O₄, seven separations of O 1s from a metal's line, less the same in that metal's own oxide, were 92% (0.23 eV) off in r²SCAN, which misses that bar, though the sources themselves scatter by 0.1 to 0.3 eV. The shifts of metal–metal bonds in GaSe and InSe had the right sign and were 33% too small, but are too few for a test. No shift at a vacancy or a hydride was checked.", "series": "XPS shifts: added H atoms in amorphous Ga–Zn oxide (Ga:Zn = 2:1)", "cell": {"name": "cell 6, site 112", "atoms_with_no_defect": "Ga48 Zn24 O96", "side_Å": 12.84, "film's_density_g/cm³": 5.08}, "charge": "−1", "hydrogen_is": "a hydroxyl", "atoms_within_4_Å_of_the_defect_or_described_below,_by_their_numbers_in_this_cell,_xyz_in_Å": "H 168: 0.00 0.00 0.00; O 115: 0.15 0.98 0.10; O 112: -0.05 -1.64 0.04; Zn 70: 0.57 1.29 -1.87; Ga 25: -0.31 1.33 1.93; Ga 39: 0.96 -1.54 1.70; Ga 29: -1.91 -1.96 0.07; Ga 1: 0.53 -2.09 -1.78; O 114: 2.44 -0.65 1.26; O 90: -0.02 -0.34 2.82; O 140: 0.46 -0.48 -2.79; Zn 55: 2.43 1.25 0.89; O 75: -2.38 -0.94 -1.56; O 131: -2.60 -1.14 1.49; O 93: 1.25 2.22 2.23; O 74: -2.03 1.61 2.32; O 141: -1.25 1.88 -2.64; O 81: 3.06 1.45 -1.07; O 127: 2.37 -2.32 -1.52; Ga 15: -2.10 0.32 -3.04; Zn 67: -3.43 0.70 1.32; Zn 50: -1.81 -1.32 3.23; O 145: 1.27 3.13 -2.08", "about_this_form": ["Its H is bonded as at charge +1, and metals nearby trap the two further electrons. Except in Ga-rich films with no In, such forms nearly always lie over their site's form at +1 in HSE06, even with the Fermi level at the conduction edge.", "The film doesn't go back once this defect is undone, so its changes include a lasting rearrangement."], "atoms": [{"line": "O 1s of atom 115", "is": "a hydroxyl's O", "neighbours_(and_how_many_O_each_metal_has)": "Ga at 1.92 Å (4 O), Zn at 2.04 Å (4 O), Zn at 2.43 Å (5 O); H at 0.992 Å", "from_the_defect_Å": 0.99, "in_the_perfect_film": "Ga at 1.88 Å (4 O), Zn at 1.94 Å (4 O), Ga at 2.09 Å (5 O), Zn at 2.14 Å (5 O)", "moved_from_there_Å": 0.36, "initial-state_shift_in_r²SCAN_eV": 0.69, "of_which_the_change_from_the_perfect_film_eV": 0.84, "shift_with_the_hole_eV": {"r²SCAN": 1.15, "LAK": 1.26, "HSE06": 1.17}}, {"line": "Ga 2p of atom 1", "is": "a metal with a share of the trapped electrons", "neighbours": "O at 1.87, 1.90 and 1.96 Å; nearest metal Zn at 2.71 Å", "from_the_defect_Å": 2.79, "in_the_perfect_film": "O at 1.86, 1.89, 1.90, 2.06 and 2.09 Å; nearest metal Ga at 2.78 Å", "moved_from_there_Å": 1.8, "s_electrons_gained_in_r²SCAN": 0.13, "initial-state_shift_in_r²SCAN_eV": 0.34, "of_which_the_change_from_the_perfect_film_eV": 0.26, "shift_with_the_hole_eV": {"r²SCAN": -0.25, "LAK": -0.24, "HSE06": -0.27}}], "other_atoms_within_4_Å": {"columns": "the atom (and its neighbours), its distance from the defect in Å, its initial-state shift in r²SCAN, and the change in that from the perfect film, in eV", "rows": ["O 112 (Ga3) 1.64 0.67 0.52", "Zn 70 (4 O) 2.34 0.38 0.55", "Ga 25 (4 O) 2.36 0.18 0.24", "Ga 39 (4 O) 2.48 0.00 -0.13", "Ga 29 (4 O) 2.74 0.25 0.20", "O 114 (Ga2Zn, was Ga3Zn) 2.83 -0.61 -0.63", "O 90 (Ga2Zn2) 2.84 0.34 0.00", "O 140 (Ga2Zn) 2.87 0.02 0.23", "Zn 55 (5 O) 2.87 -0.16 0.01", "O 75 (Ga3Zn) 3.00 0.58 0.15", "O 131 (GaZn2) 3.21 -0.12 0.14", "O 93 (Ga2Zn) 3.38 0.18 0.28", "O 74 (GaZn2) 3.48 -0.26 -0.01", "O 141 (GaZn2) 3.48 0.11 0.05", "O 81 (Ga2Zn) 3.55 0.10 0.15", "O 127 (Ga2Zn) 3.65 0.15 0.17", "Ga 15 (4 O) 3.71 0.10 0.03", "Zn 67 (4 O) 3.74 -0.06 0.10", "Zn 50 (4 O) 3.93 0.48 -0.11", "O 145 (GaZn3) 3.96 0.21 0.02"]}, "initial-state_shifts_in_r²SCAN_of_the_cell's_95_O_other_than_a_hydroxyl's": {"mean_change_from_the_perfect_film_of_the_12_within_4_Å_eV": 0.09, "greatest_eV": {"here": 0.83, "at_the_same_sites_in_the_perfect_film": 0.83}, "number_over_+0.8_eV": {"here": 2, "at_the_same_sites_in_the_perfect_film": 2}}, "rough_addition_to_the_shifts_beside_the_defect_if_it_were_alone,_with_no_background_or_free_carriers,_as_a_point_charge_in_the_film's_calculated_static_permittivity_eV": -0.25, "mean_seconds_for_one_hole_on_16_vCPUs,_with_the_last_two_starting_from_r²SCAN's_orbitals": {"the start in PBEsol": 296, "r²SCAN": 336, "LAK": 367, "HSE06": 2840}, "run_times": ["r²SCAN ground state, with core levels and field gradients, in VASP, 2 runs (168 to 169 atoms): 411 to 447 s each on 16 vCPUs (AMD EPYC, Intel Xeon).", "single points with a core hole in r²SCAN, then LAK, then HSE06, in VASP, 2 runs (169 atoms): 3,306 to 4,376 s each on 16 vCPUs (AMD EPYC, Intel Xeon).", "LAK ground state, with core levels and field gradients, in VASP (169 atoms): 665 s on 16 vCPUs (Intel Xeon).", "HSE06 ground state, with core levels and field gradients, in VASP (169 atoms): 6,870 s on 16 vCPUs (AMD EPYC)."]}